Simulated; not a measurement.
{"formula": "La2CrO2Se2", "space_group": "P-1", "property": "infrared spectrum", "method": {"name": "r²SCAN, from the harmonic vibrations at Γ and the Born charges, with those charges from Berry phases, and with the electronic permittivity in HSE06", "program": "dft", "known_error": "In our tests of r²SCAN on 200 measured infrared and Raman lines of 41 crystals, half of the frequencies were within 1.6% and nine in ten within 7%, soft ones worst, but no intensity was compared with a measurement; none of those tests was on a magnet."}, "notes": ["In our tests HSE06's electronic permittivity was 5% below the measured one in MnO, and 7 to 25% below PBEsol+U's in four oxides.", "By symmetry, the optical modes are 9Ag, seen in Raman spectra alone; and 9Au, seen in infrared spectra alone.", "Only a few kinds of bond are examined in naming a mode's motion, so it may also stretch others.", "The lines are at their harmonic, transverse frequencies. Stability away from Γ wasn't calculated. Intensities are areas, averaged over directions and for a mole of the formula as it's written. A relative one has the largest as 100, and is null where symmetry forbids the line. Only the main shares of the kinetic energy are given.", "The remaining notes are on the crystal's structure and ground state.", "r²SCAN can choose the wrong magnetic order, or give one to a crystal that really has none.", "r²SCAN puts the magnetic metals Cr, Fe and Co too low in energy beside many of their compounds, so this crystal's energy above the hull may be too high."], "caution": "Some of these results are doubtful; see the notes after them.", "values": {"infrared_active_lines": 9, "strongest_line_cm-1": 339, "its_intensity_km_per_mol": 1322, "total_intensity_km_per_mol": 4596, "highest_polar_longitudinal_frequency_cm-1": 542, "lines": [{"frequency_cm-1": 71, "symmetry": "Ag", "relative_intensity": null, "raman_active": true, "kinetic_energy": "Se 94%"}, {"frequency_cm-1": 86, "symmetry": "Au", "relative_intensity": 24, "raman_active": false, "kinetic_energy": "Se 67%, La 19%"}, {"frequency_cm-1": 98, "symmetry": "Ag", "relative_intensity": null, "raman_active": true, "kinetic_energy": "La 73%, Se 27%"}, {"frequency_cm-1": 103, "symmetry": "Ag", "relative_intensity": null, "raman_active": true, "kinetic_energy": "La 98%"}, {"frequency_cm-1": 106, "symmetry": "Au", "relative_intensity": 17, "raman_active": false, "kinetic_energy": "Se 39%, La 34%, Cr 26%"}, {"frequency_cm-1": 118, "symmetry": "Au", "relative_intensity": 11, "raman_active": false, "kinetic_energy": "Cr 45%, La 29%, Se 26%"}, {"frequency_cm-1": 130, "symmetry": "Ag", "relative_intensity": null, "raman_active": true, "kinetic_energy": "Se 82%, La 16%"}, {"frequency_cm-1": 138, "symmetry": "Au", "relative_intensity": 24, "raman_active": false, "kinetic_energy": "Se 57%, La 33%"}, {"frequency_cm-1": 160, "symmetry": "Ag", "relative_intensity": null, "raman_active": true, "kinetic_energy": "Se 94%"}, {"frequency_cm-1": 173, "symmetry": "Ag", "relative_intensity": null, "raman_active": true, "kinetic_energy": "La 99%"}, {"frequency_cm-1": 183, "symmetry": "Au", "relative_intensity": 7, "raman_active": false, "kinetic_energy": "Cr 84%", "motion": "shifts CrO₂ groups"}, {"frequency_cm-1": 233, "symmetry": "Au", "relative_intensity": 11, "raman_active": false, "kinetic_energy": "Cr 61%, O 22%", "motion": "shifts CrO₂ groups"}, {"frequency_cm-1": 329, "symmetry": "Ag", "relative_intensity": null, "raman_active": true, "kinetic_energy": "O 98%", "motion": "turns CrO₂ groups"}, {"frequency_cm-1": 339, "symmetry": "Au", "relative_intensity": 100, "raman_active": false, "kinetic_energy": "O 93%", "motion": "bends CrO₂ groups"}, {"frequency_cm-1": 381, "symmetry": "Au", "relative_intensity": 71, "raman_active": false, "kinetic_energy": "O 88%", "motion": "bends CrO₂ groups"}, {"frequency_cm-1": 383, "symmetry": "Ag", "relative_intensity": null, "raman_active": true, "kinetic_energy": "O 99%", "motion": "turns CrO₂ groups"}, {"frequency_cm-1": 466, "symmetry": "Au", "relative_intensity": 82, "raman_active": false, "kinetic_energy": "O 77%, Cr 22%", "motion": "stretches Cr–O antisymmetrically"}, {"frequency_cm-1": 501, "symmetry": "Ag", "relative_intensity": null, "raman_active": true, "kinetic_energy": "O 99%", "motion": "stretches Cr–O symmetrically"}]}, "structure": {"cell": {"a": 3.992, "b": 6.1, "c": 6.68, "alpha": 68.43, "beta": 74.63, "gamma": 71.09}, "sites": [["La", "2i", 0.2061, 0.3548, 0.2552], ["Cr", "1a", 0, 0, 0], ["O", "2i", 0.1905, 0.691, 0.9206], ["Se", "2i", 0.4042, 0.7988, 0.3146]], "relaxed_in": "r²SCAN", "starting_structure": "a calculated one from the Open Quantum Materials Database"}, "ground_state": {"method": "r²SCAN", "program": "dft", "energy_above_hull_meV_per_atom": 7, "magnetic_order": "antiferromagnetic"}, "notes_on_the_results": {"notes": ["The second strongest line, at 466 cm⁻¹, is 82% as strong as the strongest, so a small error could make them change places.", "The Born charges, as means over directions and each element's atoms, are 4.45 for La, 1.94 for Cr, −2.88 for O and −2.54 for Se.", "The remaining notes are on the crystal's structure and ground state.", "The crystal's relaxation began in space group C2/m with 7 atoms in the primitive cell, and didn't keep that symmetry.", "The pattern of the opposed spins is in doubt, since the order that was lowest in rougher runs seems to lack a change of structure by which the ground state gained.", "Without a U, the gap in r²SCAN of a compound with moments on an open d shell can be several times too narrow."]}, "run_times": {"this_property": ["r²SCAN finite-difference Γ-point phonons with their ground state (14 atoms, 96 k-points, spin-polarised): 12 min on 16 vCPUs (Intel Xeon).", "r²SCAN single point with Berry-phase polarisation, 22 runs (14 atoms, 180 k-points, spin-polarised): 26 s to 2.1 min each on 16 vCPUs (Intel Xeon), summing to 30 min.", "HSE06 single point (14 atoms, 36 k-points, spin-polarised): 50 s on 16 vCPUs (Intel Xeon).", "HSE06 DFPT permittivity and Born charges with their ground state (14 atoms, 36 k-points, further k-points of its own for the field's response, spin-polarised): 17 min on 32 vCPUs (Intel Xeon).", "Together these used 20 vCPU-hours."]}}